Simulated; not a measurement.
{"series": "Crystals in Cmcm with 2 Sr and 2 X in the primitive cell: Hall coefficients", "what_changes": "the element X, and at times its site or the structure's type", "about": "These values are gathered from the members' own records, and the series may have further members that aren't given here. A pair of members is compared in the methods that have both. The methods disagree on it if two put it in opposite orders, each by more than any stated margin, and it's otherwise too close to tell if one is within that margin. Signs are counted likewise. A percentage is null where the mean size is within the margin. Agreement between methods doesn't show that they're right.", "quantities": [{"quantity": "the mean weak-field Hall coefficient at 295 K, for equal mean free paths, in 1e-10 m³/C", "methods_and_checks": ["Plane-wave PAW DFT, on perfect crystals at zero pressure, some of which may really be disordered, or stable only at another pressure or temperature. The main method is r²SCAN. Every method takes the main one's 0 K lattice. The transport is semiclassical, and the scattering isn't calculated: all states are assumed to have equal paths. The mean is a third of the Hall tensor's trace, and is negative for electrons. Our Hall coefficients missed their lab check, which was fixed beforehand for equal paths. In 15 nonmagnetic compounds at room temperature, two of them silicides and none an aluminide, the main method's differed from the measured ones by a median 59%, with one sign wrong, and 5 of 14 elements' signs were wrong too. For equal times the compounds' differed by 57%, with no sign wrong. With the phonons' own scattering they differed by 39%, with no sign wrong, in the 14 that gave a value. Most of the measurements are of films or were read off figures, and three doubtful ones were left out. Other studies of three of our worst misses, which we looked for only afterwards, differ from those used by up to tenfold and lie nearer to ours, so these figures may overstate our errors up to twofold."], "members": [{"member": "SrSi (Cmcm)", "note": "The mean Hall coefficient's sign depends on the scattering: r²SCAN's for equal paths is the opposite of that for equal times and the phonons' own scattering in r²SCAN, and so may be wrong. In r²SCAN its bands' parts of the mean Hall coefficient for equal paths nearly cancel, so unequal scattering could change even its sign. In r²SCAN its ρλ differs 3.3-fold between directions, so a polycrystal's Hall coefficient can lie far from this mean.", "r²SCAN": -3.74, "PBEsol": -1.79, "LAK": -3.24, "HSE06": -2.83, "r²SCAN with spin–orbit coupling": -3.73}, {"member": "SrGe (Cmcm)", "note": "In r²SCAN its ρλ differs 3.6-fold between directions, so a polycrystal's Hall coefficient can lie far from this mean.", "r²SCAN": -9.59, "PBEsol": -8.42, "LAK": -11.0, "HSE06": -10.1, "r²SCAN with spin–orbit coupling": -9.44}, {"member": "SrSn (Cmcm)", "note": "The mean Hall coefficient's sign depends on the scattering: r²SCAN's for equal paths is the opposite of that for equal times and the phonons' own scattering in r²SCAN, PBEsol and RPBE, and so may be wrong. In r²SCAN its ρλ differs 2.8-fold between directions, so a polycrystal's Hall coefficient can lie far from this mean.", "r²SCAN": -6.55, "PBEsol": -5.09, "LAK": -4.91, "HSE06": -6.33, "r²SCAN with spin–orbit coupling": -6.12}, {"member": "SrPb (Cmcm)", "note": "For a field along at least one axis, the Hall coefficient's sign depends on the scattering. In r²SCAN its ρλ differs 2.3-fold between directions, so a polycrystal's Hall coefficient can lie far from this mean.", "r²SCAN": -10.3, "PBEsol": -8.25, "LAK": -9.5, "HSE06": -10.4, "r²SCAN with spin–orbit coupling": -10.1}], "agreement": {"margin": 0.05, "all methods": {"on_each_member's_sign": {"agree": 4, "disagree": 0}, "on_each_pair's_order": {"agree": 5, "disagree": 1}}, "PBEsol against r²SCAN": {"on_each_member's_sign": {"agree": 4, "disagree": 0}, "on_each_pair's_order": {"agree": 5, "disagree": 1}, "mean_difference": 1.66, "mean_absolute_difference_as_percent_of_the_mean_size": 22.0, "mean_absolute_difference_in_changes_between_members_as_percent_of_their_mean_size": 13.8}, "LAK against r²SCAN": {"on_each_member's_sign": {"agree": 4, "disagree": 0}, "on_each_pair's_order": {"agree": 5, "disagree": 1}, "mean_difference": 0.383, "mean_absolute_difference_as_percent_of_the_mean_size": 14.4, "mean_absolute_difference_in_changes_between_members_as_percent_of_their_mean_size": 41.6}, "HSE06 against r²SCAN": {"on_each_member's_sign": {"agree": 4, "disagree": 0}, "on_each_pair's_order": {"agree": 6, "disagree": 0}, "mean_difference": 0.13, "mean_absolute_difference_as_percent_of_the_mean_size": 5.8, "mean_absolute_difference_in_changes_between_members_as_percent_of_their_mean_size": 20.2}, "r²SCAN with spin–orbit coupling against r²SCAN": {"on_each_member's_sign": {"agree": 4, "disagree": 0}, "on_each_pair's_order": {"agree": 6, "disagree": 0}, "mean_difference": 0.198, "mean_absolute_difference_as_percent_of_the_mean_size": 2.6, "mean_absolute_difference_in_changes_between_members_as_percent_of_their_mean_size": 5.8}}}, {"quantity": "the mean weak-field Hall coefficient at 295 K, for equal relaxation times, in 1e-10 m³/C", "methods_and_checks": ["Plane-wave PAW DFT, on perfect crystals at zero pressure, some of which may really be disordered, or stable only at another pressure or temperature. The main method is r²SCAN. Every method takes the main one's 0 K lattice. The transport is semiclassical, and the scattering isn't calculated: all states are assumed to have equal times. The mean is a third of the Hall tensor's trace, and is negative for electrons. Our Hall coefficients missed their lab check, which was fixed beforehand for equal paths. In 15 nonmagnetic compounds at room temperature, two of them silicides and none an aluminide, the main method's differed from the measured ones by a median 59%, with one sign wrong, and 5 of 14 elements' signs were wrong too. For equal times the compounds' differed by 57%, with no sign wrong. With the phonons' own scattering they differed by 39%, with no sign wrong, in the 14 that gave a value. Most of the measurements are of films or were read off figures, and three doubtful ones were left out. Other studies of three of our worst misses, which we looked for only afterwards, differ from those used by up to tenfold and lie nearer to ours, so these figures may overstate our errors up to twofold."], "members": [{"member": "SrSi (Cmcm)", "note": "The mean Hall coefficient's sign depends on the scattering: r²SCAN's for equal paths is the opposite of that for equal times and the phonons' own scattering in r²SCAN, and so may be wrong. In r²SCAN its bands' parts of the mean Hall coefficient for equal paths nearly cancel, so unequal scattering could change even its sign. In r²SCAN its ρλ differs 3.3-fold between directions, so a polycrystal's Hall coefficient can lie far from this mean.", "r²SCAN": 9.06, "PBEsol": 4.68, "LAK": 17.2, "HSE06": 11.6, "r²SCAN with spin–orbit coupling": 9.13}, {"member": "SrGe (Cmcm)", "note": "In r²SCAN its ρλ differs 3.6-fold between directions, so a polycrystal's Hall coefficient can lie far from this mean.", "r²SCAN": -1.64, "PBEsol": -1.51, "LAK": 2.8, "HSE06": -0.697, "r²SCAN with spin–orbit coupling": -1.27}, {"member": "SrSn (Cmcm)", "note": "The mean Hall coefficient's sign depends on the scattering: r²SCAN's for equal paths is the opposite of that for equal times and the phonons' own scattering in r²SCAN, PBEsol and RPBE, and so may be wrong. In r²SCAN its ρλ differs 2.8-fold between directions, so a polycrystal's Hall coefficient can lie far from this mean.", "r²SCAN": 2.44, "PBEsol": 2.71, "LAK": 7.15, "HSE06": 3.07, "r²SCAN with spin–orbit coupling": 2.91}, {"member": "SrPb (Cmcm)", "note": "For a field along at least one axis, the Hall coefficient's sign depends on the scattering. In r²SCAN its ρλ differs 2.3-fold between directions, so a polycrystal's Hall coefficient can lie far from this mean.", "r²SCAN": -3.87, "PBEsol": -2.18, "LAK": -2.74, "HSE06": -3.49, "r²SCAN with spin–orbit coupling": -3.93}], "agreement": {"margin": 0.05, "all methods": {"on_each_member's_sign": {"agree": 3, "disagree": 1}, "on_each_pair's_order": {"agree": 6, "disagree": 0}}, "PBEsol against r²SCAN": {"on_each_member's_sign": {"agree": 4, "disagree": 0}, "on_each_pair's_order": {"agree": 6, "disagree": 0}, "mean_difference": -0.573, "mean_absolute_difference_as_percent_of_the_mean_size": 38.0, "mean_absolute_difference_in_changes_between_members_as_percent_of_their_mean_size": 42.8}, "LAK against r²SCAN": {"on_each_member's_sign": {"agree": 3, "disagree": 1}, "on_each_pair's_order": {"agree": 6, "disagree": 0}, "mean_difference": 4.6, "mean_absolute_difference_as_percent_of_the_mean_size": 108.3, "mean_absolute_difference_in_changes_between_members_as_percent_of_their_mean_size": 49.7}, "HSE06 against r²SCAN": {"on_each_member's_sign": {"agree": 4, "disagree": 0}, "on_each_pair's_order": {"agree": 6, "disagree": 0}, "mean_difference": 1.12, "mean_absolute_difference_as_percent_of_the_mean_size": 26.4, "mean_absolute_difference_in_changes_between_members_as_percent_of_their_mean_size": 15.8}, "r²SCAN with spin–orbit coupling against r²SCAN": {"on_each_member's_sign": {"agree": 4, "disagree": 0}, "on_each_pair's_order": {"agree": 6, "disagree": 0}, "mean_difference": 0.213, "mean_absolute_difference_as_percent_of_the_mean_size": 5.7, "mean_absolute_difference_in_changes_between_members_as_percent_of_their_mean_size": 4.4}}}, {"quantity": "the mean weak-field Hall coefficient at 295 K, for the phonons' own scattering, in 1e-10 m³/C", "methods_and_checks": ["Plane-wave PAW DFT, on perfect crystals at zero pressure, some of which may really be disordered, or stable only at another pressure or temperature. The main method is r²SCAN. The linearised Boltzmann equation was solved at 295 K, at each functional's own 0 K lattice and without spin–orbit coupling, with harmonic phonons and their couplings from density-functional perturbation theory. It leaves out thermal expansion, anharmonicity, defects and all other scattering. The mean is a third of the Hall tensor's trace, and is negative for electrons. Our Hall coefficients missed their lab check, which was fixed beforehand for equal paths. In 15 nonmagnetic compounds at room temperature, two of them silicides and none an aluminide, the main method's differed from the measured ones by a median 59%, with one sign wrong, and 5 of 14 elements' signs were wrong too. For equal times the compounds' differed by 57%, with no sign wrong. With the phonons' own scattering they differed by 39%, with no sign wrong, in the 14 that gave a value. Most of the measurements are of films or were read off figures, and three doubtful ones were left out. Other studies of three of our worst misses, which we looked for only afterwards, differ from those used by up to tenfold and lie nearer to ours, so these figures may overstate our errors up to twofold."], "members": [{"member": "SrSi (Cmcm)", "note": "In r²SCAN its ρλ differs 3.3-fold between directions, so a polycrystal's Hall coefficient can lie far from this mean. With the phonons' scattering, the methods disagree on the mean Hall coefficient's sign.", "r²SCAN": 1.23, "PBEsol": -0.516, "RPBE": -1.18}, {"member": "SrGe (Cmcm)", "note": "In r²SCAN its ρλ differs 3.6-fold between directions, so a polycrystal's Hall coefficient can lie far from this mean.", "r²SCAN": -5.37, "PBEsol": -1.95, "RPBE": -4.03}, {"member": "SrSn (Cmcm)", "note": "In r²SCAN its ρλ differs 2.8-fold between directions, so a polycrystal's Hall coefficient can lie far from this mean.", "r²SCAN": 0.823, "PBEsol": 0.1, "RPBE": 0.795}, {"member": "SrPb (Cmcm)", "note": "In r²SCAN its ρλ differs 2.3-fold between directions, so a polycrystal's Hall coefficient can lie far from this mean.", "r²SCAN": -2.21, "PBEsol": -0.985, "RPBE": -2.18}], "agreement": {"margin": 0.05, "all methods": {"on_each_member's_sign": {"agree": 3, "disagree": 1}, "on_each_pair's_order": {"agree": 5, "disagree": 1}}, "PBEsol against r²SCAN": {"on_each_member's_sign": {"agree": 3, "disagree": 1}, "on_each_pair's_order": {"agree": 5, "disagree": 1}, "mean_difference": 0.544, "mean_absolute_difference_as_percent_of_the_mean_size": 73.9, "mean_absolute_difference_in_changes_between_members_as_percent_of_their_mean_size": 76.4}, "RPBE against r²SCAN": {"on_each_member's_sign": {"agree": 3, "disagree": 1}, "on_each_pair's_order": {"agree": 5, "disagree": 1}, "mean_difference": -0.267, "mean_absolute_difference_as_percent_of_the_mean_size": 39.5, "mean_absolute_difference_in_changes_between_members_as_percent_of_their_mean_size": 49.5}}}, {"quantity": "the transverse magnetoresistance at 295 K, in 10 T and for a path of 10 nm, in %", "methods_and_checks": ["Plane-wave PAW DFT, on perfect crystals at zero pressure, some of which may really be disordered, or stable only at another pressure or temperature. The main method is r²SCAN. Every method takes the main one's 0 K lattice. The transport is semiclassical, and the scattering isn't calculated: all states are assumed to have equal paths. It's a mean over three axes at right angles, and has no lab check."], "members": [{"member": "SrSi (Cmcm)", "r²SCAN": 1.1, "PBEsol": 1.0, "LAK": 1.4, "HSE06": 1.2, "r²SCAN with spin–orbit coupling": 1.3}, {"member": "SrGe (Cmcm)", "r²SCAN": 1.1, "PBEsol": 1.2, "LAK": 1.2, "HSE06": 1.2, "r²SCAN with spin–orbit coupling": 1.4}, {"member": "SrSn (Cmcm)", "r²SCAN": 0.88, "PBEsol": 1.0, "LAK": 0.85, "HSE06": 1.0, "r²SCAN with spin–orbit coupling": 1.3}, {"member": "SrPb (Cmcm)", "r²SCAN": 1.1, "PBEsol": 1.2, "LAK": 1.1, "HSE06": 1.2, "r²SCAN with spin–orbit coupling": 1.2}], "agreement": {"margin": 0.01, "all methods": {"on_each_member's_sign": {"agree": 4, "disagree": 0}, "on_each_pair's_order": {"agree": 1, "disagree": 3, "too_close_to_tell": 2}}, "PBEsol against r²SCAN": {"on_each_member's_sign": {"agree": 4, "disagree": 0}, "on_each_pair's_order": {"agree": 2, "disagree": 0, "too_close_to_tell": 4}, "mean_difference": 0.055, "mean_absolute_difference_as_percent_of_the_mean_size": 10.0, "mean_absolute_difference_in_changes_between_members_as_percent_of_their_mean_size": 100.0}, "LAK against r²SCAN": {"on_each_member's_sign": {"agree": 4, "disagree": 0}, "on_each_pair's_order": {"agree": 3, "disagree": 0, "too_close_to_tell": 3}, "mean_difference": 0.0925, "mean_absolute_difference_as_percent_of_the_mean_size": 10.3, "mean_absolute_difference_in_changes_between_members_as_percent_of_their_mean_size": 165.2}, "HSE06 against r²SCAN": {"on_each_member's_sign": {"agree": 4, "disagree": 0}, "on_each_pair's_order": {"agree": 3, "disagree": 0, "too_close_to_tell": 3}, "mean_difference": 0.105, "mean_absolute_difference_as_percent_of_the_mean_size": 10.0, "mean_absolute_difference_in_changes_between_members_as_percent_of_their_mean_size": 9.1}, "r²SCAN with spin–orbit coupling against r²SCAN": {"on_each_member's_sign": {"agree": 4, "disagree": 0}, "on_each_pair's_order": {"agree": 1, "disagree": 1, "too_close_to_tell": 4}, "mean_difference": 0.255, "mean_absolute_difference_as_percent_of_the_mean_size": 24.4, "mean_absolute_difference_in_changes_between_members_as_percent_of_their_mean_size": 160.6}}}]}